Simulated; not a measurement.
{"formula": "Ca2HfZrAs4", "space_group": "P2/m", "property": "plasma frequency and Fermi velocity", "method": {"name": "r²SCAN", "program": "The DFT code and BoltzTraP2 26.3.1", "known_error": "In our tests on 28 metals, its plasma frequencies missed the measured ones by 13% in the median and were mostly too high, most of all in the magnets Fe and FeSn, at 1.7 and 2.6 times the measured."}, "notes": ["BoltzTraP2 interpolated the bands from 13481 irreducible k-points. The sums over the Fermi surface are at 300 K, without spin–orbit coupling. The plasma frequency is Drude's, unscreened. All electrons are taken to have one mean free path λ, which isn't calculated. Correlations that make electrons heavier are left out."], "structure": {"cell": {"a": 6.848, "b": 3.953, "c": 7.15, "beta": 108.61}, "sites": [["Ca", "1a", 0, 0, 0], ["Ca", "1e", 0.5, 0.5, 0], ["Hf", "1f", 0, 0.5, 0.5], ["Zr", "1g", 0.5, 0, 0.5], ["As", "2m", 0.2395, 0, 0.7245], ["As", "2n", 0.2562, 0.5, 0.2744]], "relaxed_in": "r²SCAN", "starting_structure": "a calculated one from the Alexandria database"}, "values": {"plasma_frequency_eV": 1.9, "rms_fermi_velocity_1e5_m_per_s": 5.29, "resistivity_times_mean_free_path_1e-16_ohm_m2": 75.1, "lowest_plasma_frequency_eV": 1.66, "highest_plasma_frequency_eV": 2.09, "resistivity_times_mean_free_path_along_best_axis_1e-16_ohm_m2": 63.0, "resistivity_times_mean_free_path_along_worst_axis_1e-16_ohm_m2": 93.6}, "ground_state": {"method": "r²SCAN", "program": "dft", "energy_above_hull_meV_per_atom": 1, "magnetic_order": "none"}, "notes_on_the_results": {"notes": ["The plasma frequency is 2.09 eV at 6° from a, 1.92 along b and 1.66 at 6° from the normal to the ab plane, with a root mean square of 1.90. On their own k-mesh, these sums have 0.11 states per eV and atom at the Fermi level.", "The resistivity times λ is 63.0 × 10⁻¹⁶ Ω m² at 7° from a, 74.8 along b and 93.6 at 7° from the normal to the ab plane, with a harmonic mean of 75.1."]}, "run_times": {"this_property": ["r²SCAN single point with band energies, 18 runs (8 atoms, 240 k-points): from 12 s (bands at 113 k-points) to 47 s (bands at 2,247 k-points) on 16 vCPUs (AMD EPYC), summing to 9.7 min.", "BoltzTraP2, band interpolation and Boltzmann transport, 4 runs (8 atoms, 5 bands): from 3 s (113 irreducible k-points) to 36 s (2,322 irreducible k-points) on 4 vCPUs, summing to 50 s.", "BoltzTraP2, band interpolation and Boltzmann transport, 2 runs (8 atoms, 5 bands): 95 s (6,448 irreducible k-points) and 12 min (13,481 irreducible k-points) on 32 vCPUs (AMD EPYC).", "Together these used 9.8 vCPU-hours."]}}